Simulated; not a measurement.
{"case": "Se in place of As or P at the interface of In₀.₅Al₀.₅As on InP(001)", "method": "The results below are calculated by density functional theory, and not measured. Each follows the name of its functional. The learned potential PET-MAD relaxed 72 starting structures. From its lowest and displacements of the best, r²SCAN in our DFT code (PAW, 500 eV, Gaussian smearing of 0.1 eV) relaxed 18 to 0.02 eV/Å on a shifted 3×3 k-mesh, and gave the listed sites' values on 7×7. The cell keeps the clean superlattice's size. HSE06, also in our DFT code, ran on the whole cell at r²SCAN's structures. Its value is its difference from r²SCAN on 2×2, added to r²SCAN's. Taking that on 2×2 with another shift instead moves the energies and shifts that are given by up to 0.01 eV. Band edges are the bulk crystal's in the same functional, placed in the cell by the potential at its atoms. For the lower density, only each region's lowest site, and any undistorted rival of a distorted one, were relaxed again by r²SCAN in a wider cell, with spin where they had it and values on 4×4. The meshes leave a change of under about 0.03 eV between the densities unresolved. A site has spin only where a moment is given. Nothing has spin–orbit coupling.", "check_against_measurements": "Eight partition energies, of B, P and As between Si or Ge and SiGe and of Be and Zn at junctions on GaAs and InP, were compared with values worked out from measured concentrations, after scaling to the measured alloy where that differed. r²SCAN had the preferred side right in all eight and missed them by 0.05 eV (root mean square), and HSE06 by 0.07 eV, against 0.12 eV for guessing no preference. Arsenic was tested only against Ge, and the values on Si are means over two ordered alloys, of which that with 25% Ge gave P no preference. No measurement tested the segregation energies to the interface itself, the shifts, the offsets, any interstitial, any other dopant or host, or any other sort of junction.", "numerical_checks": "In 13 cases at such junctions, r²SCAN single points in VASP came within 0.02 eV of our DFT code's for one segregation energy each and any shift, and a finer k-mesh moved those by up to 0.02 eV. A longer search found no lower site for that energy. In eight more, with Li, Na, Cu, Br, Tl, Pb, Sc and Cd, r²SCAN in VASP came within 0.03 eV.", "limits": "This is one ordered interface at 0 K, with one dopant atom in each cell. It has no steps, dislocations, vacancies, clusters or second phases, which can dominate a real sample, and nothing tests whether so much of the dopant would dissolve.", "interface": "Calculated figures here are r²SCAN's, unless another method is named. The cell is a coherent (001) superlattice of 28 Å of InP and 31 Å of In₀.₅Al₀.₅As, in the zinc-blende structure, at r²SCAN's lattice constant of InP (a = 5.907 Å). The In₀.₅Al₀.₅As is stretched by 0.4% in the plane. The In₀.₅Al₀.₅As is an ordered stand-in for the random alloy, in which every As has two In and two Al neighbours. Its cations have the CuAu order, along an axis in the interface's plane. At both interfaces the InP ends in In, which bonds to As. The atoms and the period were relaxed in r²SCAN from the ideal lattice's sites. No intermixed or stepped interface was tried, and there are no dislocations.", "definitions": "The segregation energy is that of the cell with Se on the lowest site found at the interface, less that with it on the lowest found in one side's interior, both in place of As or P. It is negative where the dopant prefers the interface, which reaches from about 5.4 Å under the boundary to 3.0 Å over it. The boundary is the height at which InP, below, meets In₀.₅Al₀.₅As. The energies in sites count from that lowest site at the interface. Every cell is neutral and has one dopant, so in an interior too the dopants form a sheet. Its carriers can pass to the other side, 1 to 2 nm away, so that reference isn't a bulk crystal's at a set Fermi level. The shift is the rise that the dopant gives to the bands of In₀.₅Al₀.₅As against those of InP, from the electrostatic potential at each side's deep atoms, followed along its slope to the boundary. Only one of the cell's two interfaces is doped. An offset is the edge of In₀.₅Al₀.₅As less that of InP. Sites that replace different atoms are compared at the chemical potentials that the crystals InP, InAs and AlAs set. It wasn't tried in place of In or Al or as an interstitial, where it may lie lower.", "dopant_density_in_1e14_per_cm2": 1.43, "segregation_energy_eV": {"from the interior of InP": {"r2SCAN": 0.0, "HSE06": 0.0}, "from the interior of In₀.₅Al₀.₅As": {"r2SCAN": -0.11, "HSE06": -0.09}}, "band_offset_shift_eV": {"r2SCAN": null, "HSE06": null}, "lowest_site_at_the_interface": {"relaxed_in": "r2SCAN", "place": "the fourth atomic layer of InP", "sort": "in place of P", "height_over_the_boundary_A": -5.2, "neighbours": "4 In at 2.71 to 2.72 Å", "replaces_atom": 61}, "partition_energy_eV": {"inside In₀.₅Al₀.₅As less inside InP": {"r2SCAN": 0.12, "HSE06": 0.09}}, "band_offsets_eV": {"r2SCAN": {"clean": {"valence": 0.15, "conduction": 0.27}}, "HSE06": {"clean": {"valence": 0.19, "conduction": 0.25}}}, "at_a_lower_density_in_r2SCAN": {"dopant_density_in_1e14_per_cm2": 0.72, "segregation_energy_eV": {"from the interior of InP": 0.01, "from the interior of In₀.₅Al₀.₅As": -0.12}, "band_offset_shift_eV": null, "neighbours_at_the_interface": "4 In at 2.71 to 2.73 Å"}, "sites": [{"relaxed_in": "r2SCAN", "place": "the interior of InP", "sort": "in place of P", "height_over_the_boundary_A": -14.1, "neighbours": "4 In at 2.71 Å", "replaces_atom": 37, "counts_as_the_interface": false, "energy_eV": {"r2SCAN": 0.0, "HSE06": 0.0}}, {"relaxed_in": "r2SCAN", "place": "the sixth atomic layer of InP", "sort": "in place of P", "height_over_the_boundary_A": -8.2, "neighbours": "4 In at 2.71 Å", "replaces_atom": 53, "counts_as_the_interface": false, "energy_eV": {"r2SCAN": 0.0}}, {"relaxed_in": "r2SCAN", "place": "the fourth atomic layer of InP", "sort": "in place of P", "height_over_the_boundary_A": -5.2, "neighbours": "4 In at 2.71 to 2.72 Å", "replaces_atom": 61, "counts_as_the_interface": true, "energy_eV": {"r2SCAN": 0.0, "HSE06": 0.0}, "band_offset_shift_eV": {"r2SCAN": null, "HSE06": null}}, {"relaxed_in": "r2SCAN", "place": "the second atomic layer of InP", "sort": "in place of P", "height_over_the_boundary_A": -2.3, "neighbours": "4 In at 2.70 to 2.72 Å", "replaces_atom": 69, "counts_as_the_interface": true, "energy_eV": {"r2SCAN": 0.0, "HSE06": 0.0}, "band_offset_shift_eV": {"r2SCAN": null, "HSE06": null}}, {"relaxed_in": "r2SCAN", "place": "the first atomic layer of In₀.₅Al₀.₅As", "sort": "in place of As", "height_over_the_boundary_A": 0.8, "neighbours": "1 Al at 2.50 Å and 3 In at 2.73 to 2.76 Å", "replaces_atom": 77, "counts_as_the_interface": true, "energy_eV": {"r2SCAN": 0.05}, "band_offset_shift_eV": {"r2SCAN": null}}, {"relaxed_in": "r2SCAN", "place": "the interior of In₀.₅Al₀.₅As", "sort": "in place of As", "height_over_the_boundary_A": 15.4, "neighbours": "2 Al at 2.54 Å and 2 In at 2.76 Å", "replaces_atom": 117, "counts_as_the_interface": false, "energy_eV": {"r2SCAN": 0.11, "HSE06": 0.09}}], "change_in_an_electrons_potential_energy": {"about": "In r²SCAN, with the dopant on that lowest site: the median over the other atoms in slices of 4 Å, against the deep atoms of InP.", "height_over_the_boundary_A": [-26, -22, -19, -14, -10, -6, -2, 2, 6, 10, 14, 18, 22, 26, 29], "eV": [0.16, 0.13, 0.09, 0.0, -0.16, -0.32, -0.25, -0.08, -0.01, 0.04, 0.08, 0.11, 0.13, 0.15, 0.16]}, "why_null": ["For r²SCAN's shift, HSE06's shift, the lower density's shift and a shift in sites: the doped cell has a partly filled band or bent bands, so that the shift depends on where it's read."], "structures": {"about": "Cartesian positions in Å, both relaxed in r²SCAN. The doped one has the lowest site at the interface, and began from PET-MAD's relaxed structure. Atoms count from 1.", "cell": [[8.3534, 0.0, 0.0], [0.0, 8.3534, 0.0], [0.0, 0.0, 59.0332]], "boundary_z": 28.12, "clean": ["In 0.000 0.000 0.766", "In 4.176 4.177 0.767", "In 4.176 0.000 0.718", "In 0.000 4.177 0.719", "P 2.099 0.019 2.221", "P 6.276 4.196 2.221", "P 6.253 -0.020 2.221", "P 2.077 4.157 2.221", "In 2.088 2.088 3.719", "In 6.265 6.265 3.718", "In 2.088 6.265 3.680", "In 6.264 2.088 3.680", "P 4.185 2.090 5.176", "P 0.009 6.267 5.176", "P 4.167 6.262 5.176", "P -0.010 2.085 5.176", "In 0.000 -0.001 6.655", "In 4.176 4.176 6.655", "In 4.176 -0.001 6.650", "In 0.000 4.176 6.650", "P 2.089 0.001 8.129", "P 6.266 4.178 8.129", "P 6.264 -0.003 8.129", "P 2.087 4.174 8.129", "In 2.088 2.087 9.608", "In 6.265 6.264 9.608", "In 2.088 6.264 9.604", "In 6.265 2.088 9.604", "P 4.177 2.088 11.083", "P 0.001 6.264 11.083", "P 4.176 6.264 11.083", "P -0.001 2.087 11.083", "In 0.000 -0.001 12.560", "In 4.176 4.176 12.560", "In 4.176 -0.001 12.559", "In 0.000 4.176 12.560", "P 2.088 -0.001 14.036", "P 6.265 4.176 14.036", "P 6.265 -0.001 14.036", "P 2.088 4.176 14.036", "In 2.088 2.087 15.513", "In 6.265 6.264 15.513", "In 2.088 6.264 15.513", "In 6.265 2.087 15.513", "P 4.176 2.086 16.990", "P -0.001 6.263 16.990", "P 4.177 6.265 16.990", "P 0.000 2.088 16.990", "In 0.000 -0.001 18.464", "In 4.176 4.176 18.464", "In 4.176 -0.001 18.468", "In 0.000 4.176 18.468", "P 2.086 -0.002 19.943", "P 6.263 4.175 19.943", "P 6.267 0.000 19.943", "P 2.090 4.177 19.943", "In 2.088 2.088 21.418", "In 6.264 6.264 21.417", "In 2.088 6.264 21.422", "In 6.265 2.088 21.422", "P 4.174 2.079 22.897", "P -0.003 6.255 22.897", "P 4.179 6.274 22.897", "P 0.002 2.097 22.897", "In -0.001 0.000 24.354", "In 4.176 4.176 24.354", "In 4.176 0.000 24.392", "In -0.001 4.176 24.392", "P 2.068 -0.012 25.852", "P 6.245 4.165 25.852", "P 6.284 0.011 25.852", "P 2.107 4.188 25.852", "In 2.088 2.088 27.306", "In 6.265 6.265 27.306", "In 2.088 6.265 27.354", "In 6.265 2.089 27.354", "As 4.153 1.977 28.913", "As -0.024 6.154 28.913", "As 4.200 6.378 28.913", "As 0.023 2.201 28.913", "In -0.002 0.001 30.344", "In 4.175 4.177 30.344", "Al 4.175 0.001 30.388", "Al -0.001 4.178 30.387", "As 2.166 -0.110 31.831", "As 6.343 4.067 31.831", "As 6.185 0.112 31.831", "As 2.008 4.288 31.831", "In 2.087 2.089 33.275", "In 6.264 6.266 33.275", "Al 2.087 6.266 33.315", "Al 6.264 2.090 33.315", "As 4.255 1.998 34.761", "As 0.078 6.175 34.761", "As 4.096 6.358 34.762", "As -0.080 2.182 34.761", "In -0.001 0.002 36.224", "In 4.175 4.178 36.224", "Al 4.176 0.001 36.229", "Al -0.001 4.178 36.229", "As 2.175 -0.090 37.692", "As 6.352 4.086 37.692", "As 6.176 0.093 37.692", "As 1.999 4.270 37.692", "In 2.087 2.089 39.155", "In 6.264 6.266 39.155", "Al 2.087 6.266 39.159", "Al 6.264 2.089 39.159", "As 4.264 2.000 40.622", "As 0.087 6.177 40.622", "As 4.087 6.356 40.622", "As -0.089 2.179 40.622", "In -0.001 0.001 42.087", "In 4.175 4.178 42.088", "Al 4.176 0.002 42.088", "Al -0.001 4.178 42.088", "As 2.177 -0.088 43.553", "As 6.353 4.088 43.553", "As 6.175 0.091 43.553", "As 1.998 4.267 43.553", "In 2.087 2.090 45.018", "In 6.264 6.266 45.018", "Al 2.087 6.266 45.018", "Al 6.264 2.089 45.018", "As 4.265 2.001 46.483", "As 0.089 6.177 46.483", "As 4.086 6.354 46.484", "As -0.090 2.177 46.484", "In -0.001 0.000 47.951", "In 4.176 4.177 47.951", "Al 4.176 0.001 47.947", "Al -0.001 4.177 47.947", "As 2.179 -0.087 49.414", "As 6.356 4.089 49.414", "As 6.173 0.089 49.414", "As 1.996 4.266 49.414", "In 2.088 2.089 50.882", "In 6.264 6.266 50.881", "Al 2.088 6.266 50.877", "Al 6.264 2.089 50.877", "As 4.268 2.009 52.344", "As 0.091 6.186 52.344", "As 4.085 6.345 52.344", "As -0.092 2.168 52.344", "In 0.000 0.000 53.831", "In 4.176 4.177 53.831", "Al 4.176 0.000 53.791", "Al -0.001 4.177 53.791", "As 2.198 -0.079 55.275", "As 6.375 4.098 55.275", "As 6.154 0.079 55.275", "As 1.977 4.256 55.275", "In 2.088 2.089 56.762", "In 6.265 6.265 56.762", "Al 2.088 6.265 56.719", "Al 6.265 2.088 56.719", "As 4.288 2.112 58.193", "As 0.112 6.289 58.193", "As 4.064 6.241 58.193", "As -0.112 2.065 58.193"], "doped": ["In -0.015 -0.016 0.784", "In 4.161 4.160 0.783", "In 4.162 -0.016 0.734", "In -0.016 4.161 0.734", "P 2.085 0.005 2.233", "P 6.261 4.181 2.234", "P 6.238 -0.035 2.234", "P 2.061 4.142 2.233", "In 2.072 2.074 3.728", "In 6.248 6.250 3.728", "In 2.073 6.250 3.688", "In 6.249 2.073 3.689", "P 4.170 2.077 5.182", "P -0.007 6.253 5.179", "P 4.151 6.248 5.182", "P -0.026 2.071 5.182", "In -0.017 -0.016 6.656", "In 4.160 4.163 6.658", "In 4.160 -0.014 6.653", "In -0.017 4.164 6.650", "P 2.071 -0.013 8.128", "P 6.250 4.166 8.128", "P 6.248 -0.018 8.128", "P 2.069 4.163 8.128", "In 2.068 2.075 9.599", "In 6.246 6.251 9.605", "In 2.070 6.252 9.601", "In 6.250 2.074 9.595", "P 4.160 2.075 11.064", "P -0.017 6.251 11.079", "P 4.157 6.250 11.079", "P -0.019 2.075 11.076", "In -0.019 -0.012 12.551", "In 4.158 4.155 12.543", "In 4.158 -0.007 12.541", "In -0.019 4.162 12.551", "P 2.074 -0.008 14.021", "P 6.242 4.157 14.023", "P 6.242 -0.008 14.022", "P 2.074 4.156 14.022", "In 2.067 2.074 15.504", "In 6.236 6.252 15.483", "In 2.079 6.251 15.481", "In 6.251 2.074 15.505", "P 4.159 2.071 16.985", "P -0.018 6.253 16.935", "P 4.157 6.250 16.980", "P -0.018 2.076 16.993", "In -0.017 -0.038 18.432", "In 4.159 4.160 18.451", "In 4.159 -0.016 18.457", "In -0.017 4.191 18.433", "P 2.063 -0.040 19.936", "P 6.253 4.186 19.931", "P 6.256 -0.038 19.934", "P 2.066 4.186 19.932", "In 1.967 2.075 21.340", "In 6.260 6.249 21.445", "In 2.063 6.248 21.449", "In 6.356 2.076 21.340", "Se 4.159 2.056 22.929", "P -0.018 6.237 22.934", "P 4.163 6.256 22.926", "P -0.014 2.080 22.940", "In -0.013 -0.029 24.400", "In 4.161 4.260 24.500", "In 4.162 -0.124 24.547", "In -0.014 4.168 24.438", "P 2.029 -0.042 25.935", "P 6.255 4.144 25.931", "P 6.296 -0.020 25.934", "P 2.071 4.175 25.933", "In 2.077 2.067 27.388", "In 6.281 6.238 27.406", "In 2.043 6.243 27.460", "In 6.253 2.062 27.440", "As 4.140 1.952 28.990", "As -0.041 6.128 29.045", "As 4.188 6.355 28.977", "As 0.013 2.182 28.996", "In -0.012 -0.011 30.447", "In 4.164 4.158 30.423", "Al 4.165 -0.028 30.466", "Al -0.015 4.146 30.494", "As 2.163 -0.130 31.914", "As 6.323 4.035 31.918", "As 6.167 0.091 31.915", "As 2.004 4.260 31.917", "In 2.084 2.065 33.362", "In 6.252 6.240 33.352", "Al 2.079 6.243 33.395", "Al 6.243 2.063 33.405", "As 4.243 1.972 34.852", "As 0.068 6.151 34.834", "As 4.087 6.334 34.839", "As -0.092 2.157 34.835", "In -0.014 -0.023 36.296", "In 4.163 4.157 36.304", "Al 4.163 -0.026 36.309", "Al -0.014 4.154 36.301", "As 2.161 -0.116 37.763", "As 6.341 4.063 37.763", "As 6.165 0.067 37.764", "As 1.984 4.247 37.763", "In 2.074 2.065 39.221", "In 6.253 6.242 39.224", "Al 2.073 6.242 39.228", "Al 6.252 2.065 39.226", "As 4.251 1.977 40.684", "As 0.075 6.153 40.689", "As 4.075 6.332 40.685", "As -0.102 2.155 40.686", "In -0.014 -0.022 42.149", "In 4.162 4.155 42.147", "Al 4.163 -0.022 42.147", "Al -0.014 4.154 42.148", "As 2.164 -0.110 43.609", "As 6.340 4.065 43.609", "As 6.161 0.068 43.609", "As 1.985 4.245 43.609", "In 2.075 2.068 45.071", "In 6.251 6.243 45.070", "Al 2.075 6.244 45.070", "Al 6.251 2.067 45.071", "As 4.252 1.980 46.532", "As 0.075 6.157 46.531", "As 4.073 6.333 46.532", "As -0.103 2.156 46.532", "In -0.014 -0.020 47.995", "In 4.163 4.157 47.996", "Al 4.163 -0.020 47.991", "Al -0.014 4.157 47.991", "As 2.166 -0.107 49.455", "As 6.343 4.070 49.455", "As 6.160 0.069 49.455", "As 1.983 4.246 49.455", "In 2.074 2.069 50.919", "In 6.251 6.246 50.919", "Al 2.074 6.246 50.914", "Al 6.251 2.069 50.914", "As 4.255 1.991 52.378", "As 0.078 6.168 52.378", "As 4.071 6.326 52.378", "As -0.106 2.149 52.378", "In -0.014 -0.018 53.861", "In 4.162 4.159 53.862", "Al 4.163 -0.018 53.820", "Al -0.014 4.159 53.820", "As 2.185 -0.095 55.301", "As 6.362 4.081 55.302", "As 6.141 0.061 55.302", "As 1.963 4.238 55.302", "In 2.074 2.071 56.785", "In 6.251 6.248 56.785", "Al 2.074 6.248 56.741", "Al 6.251 2.071 56.741", "As 4.275 2.097 58.213", "As 0.098 6.273 58.213", "As 4.050 6.225 58.213", "As -0.127 2.048 58.213"]}, "run_times": ["r²SCAN relaxation in our DFT code, 19 runs (160 atoms): 196 to 717 s each on 16 vCPUs (AMD EPYC).", "search of the dopant's sites with the learned potential PET-MAD (160 atoms): 250 s on 16 vCPUs (AMD EPYC).", "r²SCAN single point in our DFT code, 12 runs (2 to 160 atoms): 6 to 136 s each on 16 vCPUs (AMD EPYC).", "r²SCAN single point in our DFT code, 13 runs (160 atoms): 188 to 501 s each on 32 vCPUs (AMD EPYC).", "HSE06 single point in our DFT code, 10 runs (160 atoms): 140 to 253 s each on 32 vCPUs (AMD EPYC).", "HSE06 single point in our DFT code, 2 runs (2 atoms): 7 to 9 s each on 16 vCPUs (AMD EPYC).", "r²SCAN relaxation in our DFT code, 4 runs (320 atoms): 171 to 517 s each on 32 vCPUs (AMD EPYC).", "r²SCAN single point in our DFT code, 4 runs (320 atoms): 404 to 811 s each on 60 vCPUs (Intel Xeon).", "r²SCAN band edges of a bulk crystal in our DFT code, 4 runs (2 to 8 atoms): 5 to 17 s each on 16 vCPUs (AMD EPYC).", "HSE06 band edges of a bulk crystal in our DFT code, 2 runs (2 to 8 atoms): 9 to 32 s each on 16 vCPUs (AMD EPYC)."]}